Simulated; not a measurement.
{"series": "Ions by the loss of Cl from SnCl2Iₙ, in the gas", "what_changes": "the number of I ligands, n", "about": "These values are gathered from the members' own records, and the series may have further members that aren't given here. A pair of members is compared in the methods that have both. The methods disagree on it if two put it in opposite orders, each by more than any stated margin, and it's otherwise too close to tell if one is within that margin. Signs are counted likewise. A percentage is null where the mean size is within the margin. Agreement between methods doesn't show that they're right.", "quantities": [{"quantity": "the threshold at 0 K of dissociative attachment, with the electron on what is lost, in eV", "methods_and_checks": ["A threshold is the least energy that an electron has to bring for the parts at rest, with no barrier or resonance calculated, and a negative one means that the step gives out energy. Single points in PySCF, in a triple-zeta basis with diffuse functions (quadruple zeta for CCSD(T)), on ωB97X-D3(BJ) structures, with a shared spin–orbit shift and, unless the value is vertical, zero-point energy. A member may never have been made. Each ion has the lowest form that any start reached. Other isomers weren't searched for, and may lie lower. Thresholds of attachment aren't checked against measurements."], "members": [{"member": "e⁻ + SnCl2 → SnCl + Cl⁻", "ωB97M-V": 0.33, "PBE0-D3(BJ)": 0.4, "r²SCAN-D4": 0.4, "B2GP-PLYP-D3(BJ)": 0.4, "CCSD(T)": 0.37}, {"member": "e⁻ + SnCl2I → SnClI + Cl⁻", "ωB97M-V": -1.57, "PBE0-D3(BJ)": -1.46, "r²SCAN-D4": -1.41, "B2GP-PLYP-D3(BJ)": -1.61, "CCSD(T)": -1.59}, {"member": "e⁻ + SnCl2I2 → SnClI2 + Cl⁻", "ωB97M-V": -0.13, "PBE0-D3(BJ)": -0.16, "r²SCAN-D4": -0.23, "B2GP-PLYP-D3(BJ)": -0.14, "CCSD(T)": -0.07}], "agreement": {"margin": 0.05, "all methods": {"on_each_member's_sign": {"agree": 3, "disagree": 0}, "on_each_pair's_order": {"agree": 3, "disagree": 0}}, "PBE0-D3(BJ) against ωB97M-V": {"on_each_member's_sign": {"agree": 3, "disagree": 0}, "on_each_pair's_order": {"agree": 3, "disagree": 0}, "mean_difference": 0.05, "mean_absolute_difference_as_percent_of_the_mean_size": 10.3, "mean_absolute_difference_in_changes_between_members_as_percent_of_their_mean_size": 7.4}, "r²SCAN-D4 against ωB97M-V": {"on_each_member's_sign": {"agree": 3, "disagree": 0}, "on_each_pair's_order": {"agree": 3, "disagree": 0}, "mean_difference": 0.0433, "mean_absolute_difference_as_percent_of_the_mean_size": 16.3, "mean_absolute_difference_in_changes_between_members_as_percent_of_their_mean_size": 13.7}, "B2GP-PLYP-D3(BJ) against ωB97M-V": {"on_each_member's_sign": {"agree": 3, "disagree": 0}, "on_each_pair's_order": {"agree": 3, "disagree": 0}, "mean_difference": 0.00667, "mean_absolute_difference_as_percent_of_the_mean_size": 5.9, "mean_absolute_difference_in_changes_between_members_as_percent_of_their_mean_size": 5.8}, "CCSD(T) against ωB97M-V": {"on_each_member's_sign": {"agree": 3, "disagree": 0}, "on_each_pair's_order": {"agree": 3, "disagree": 0}, "mean_difference": 0.0267, "mean_absolute_difference_as_percent_of_the_mean_size": 5.9, "mean_absolute_difference_in_changes_between_members_as_percent_of_their_mean_size": 4.2}}}, {"quantity": "the threshold at 0 K of dissociative ionisation, in eV", "methods_and_checks": ["A threshold is the least energy that an electron has to bring for the parts at rest, with no barrier or resonance calculated, and a negative one means that the step gives out energy. Single points in PySCF, in a triple-zeta basis with diffuse functions (quadruple zeta for CCSD(T)), on ωB97X-D3(BJ) structures, with a shared spin–orbit shift and, unless the value is vertical, zero-point energy. A member may never have been made. Each ion has the lowest form that any start reached. Other isomers weren't searched for, and may lie lower. The check that follows covers only the members that are marked as within it. On 16 measured thresholds of dissociative ionisation (of halomethanes, three hydrides and three carbonyls), ωB97M-V is off by a mean of 0.25 eV (2.1%), which passes the limit of 3% that was set beforehand, as do its trends."], "members": [{"member": "e⁻ + SnCl2 → SnCl⁺ + Cl + 2 e⁻", "ωB97M-V": 11.07, "PBE0-D3(BJ)": 11.11, "r²SCAN-D4": 11.21, "B2GP-PLYP-D3(BJ)": 11.03, "CCSD(T)": 11.06}, {"member": "e⁻ + SnCl2I → SnClI⁺ + Cl + 2 e⁻", "ωB97M-V": 11.18, "PBE0-D3(BJ)": 11.18, "r²SCAN-D4": 11.28, "B2GP-PLYP-D3(BJ)": 11.07, "CCSD(T)": 11.17}, {"member": "e⁻ + SnCl2I2 → SnClI2⁺ + Cl + 2 e⁻", "ωB97M-V": 11.44, "PBE0-D3(BJ)": 11.35, "r²SCAN-D4": 11.39, "B2GP-PLYP-D3(BJ)": 11.29, "CCSD(T)": 11.37}], "agreement": {"margin": 0.05, "all methods": {"on_each_member's_sign": {"agree": 3, "disagree": 0}, "on_each_pair's_order": {"agree": 2, "disagree": 0, "too_close_to_tell": 1}}, "PBE0-D3(BJ) against ωB97M-V": {"on_each_member's_sign": {"agree": 3, "disagree": 0}, "on_each_pair's_order": {"agree": 3, "disagree": 0}, "mean_difference": -0.0167, "mean_absolute_difference_as_percent_of_the_mean_size": 0.4, "mean_absolute_difference_in_changes_between_members_as_percent_of_their_mean_size": 35.1}, "r²SCAN-D4 against ωB97M-V": {"on_each_member's_sign": {"agree": 3, "disagree": 0}, "on_each_pair's_order": {"agree": 3, "disagree": 0}, "mean_difference": 0.0633, "mean_absolute_difference_as_percent_of_the_mean_size": 0.9, "mean_absolute_difference_in_changes_between_members_as_percent_of_their_mean_size": 51.4}, "B2GP-PLYP-D3(BJ) against ωB97M-V": {"on_each_member's_sign": {"agree": 3, "disagree": 0}, "on_each_pair's_order": {"agree": 2, "disagree": 0, "too_close_to_tell": 1}, "mean_difference": -0.1, "mean_absolute_difference_as_percent_of_the_mean_size": 0.9, "mean_absolute_difference_in_changes_between_members_as_percent_of_their_mean_size": 29.7}, "CCSD(T) against ωB97M-V": {"on_each_member's_sign": {"agree": 3, "disagree": 0}, "on_each_pair's_order": {"agree": 3, "disagree": 0}, "mean_difference": -0.03, "mean_absolute_difference_as_percent_of_the_mean_size": 0.3, "mean_absolute_difference_in_changes_between_members_as_percent_of_their_mean_size": 16.2}}}, {"quantity": "the threshold at 0 K of dissociative attachment, with the electron on what remains, in eV", "methods_and_checks": ["A threshold is the least energy that an electron has to bring for the parts at rest, with no barrier or resonance calculated, and a negative one means that the step gives out energy. Single points in PySCF, in a triple-zeta basis with diffuse functions (quadruple zeta for CCSD(T)), on ωB97X-D3(BJ) structures, with a shared spin–orbit shift and, unless the value is vertical, zero-point energy. A member may never have been made. Each ion has the lowest form that any start reached. Other isomers weren't searched for, and may lie lower. Thresholds of attachment aren't checked against measurements."], "members": [{"member": "e⁻ + SnCl2 → SnCl⁻ + Cl", "ωB97M-V": 2.61, "PBE0-D3(BJ)": 2.54, "r²SCAN-D4": 2.52, "B2GP-PLYP-D3(BJ)": 2.6, "CCSD(T)": 2.53}, {"member": "e⁻ + SnCl2I → SnClI⁻ + Cl", "ωB97M-V": 0.23, "PBE0-D3(BJ)": 0.28, "r²SCAN-D4": 0.34, "B2GP-PLYP-D3(BJ)": 0.18, "CCSD(T)": 0.17}, {"member": "e⁻ + SnCl2I2 → SnClI2⁻ + Cl", "ωB97M-V": -0.5, "PBE0-D3(BJ)": -0.49, "r²SCAN-D4": -0.49, "B2GP-PLYP-D3(BJ)": -0.58, "CCSD(T)": -0.51}], "agreement": {"margin": 0.05, "all methods": {"on_each_member's_sign": {"agree": 3, "disagree": 0}, "on_each_pair's_order": {"agree": 3, "disagree": 0}}, "PBE0-D3(BJ) against ωB97M-V": {"on_each_member's_sign": {"agree": 3, "disagree": 0}, "on_each_pair's_order": {"agree": 3, "disagree": 0}, "mean_difference": -0.00333, "mean_absolute_difference_as_percent_of_the_mean_size": 3.9, "mean_absolute_difference_in_changes_between_members_as_percent_of_their_mean_size": 3.9}, "r²SCAN-D4 against ωB97M-V": {"on_each_member's_sign": {"agree": 3, "disagree": 0}, "on_each_pair's_order": {"agree": 3, "disagree": 0}, "mean_difference": 0.01, "mean_absolute_difference_as_percent_of_the_mean_size": 6.3, "mean_absolute_difference_in_changes_between_members_as_percent_of_their_mean_size": 6.4}, "B2GP-PLYP-D3(BJ) against ωB97M-V": {"on_each_member's_sign": {"agree": 3, "disagree": 0}, "on_each_pair's_order": {"agree": 3, "disagree": 0}, "mean_difference": -0.0467, "mean_absolute_difference_as_percent_of_the_mean_size": 4.2, "mean_absolute_difference_in_changes_between_members_as_percent_of_their_mean_size": 2.3}, "CCSD(T) against ωB97M-V": {"on_each_member's_sign": {"agree": 3, "disagree": 0}, "on_each_pair's_order": {"agree": 3, "disagree": 0}, "mean_difference": -0.05, "mean_absolute_difference_as_percent_of_the_mean_size": 4.5, "mean_absolute_difference_in_changes_between_members_as_percent_of_their_mean_size": 2.3}}}]}